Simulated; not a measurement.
{"formula": "Rb2S2O3·H2O", "space_group": "C2/m", "property": "spin–orbit splittings at the band edges", "method": {"name": "r²SCAN with spin–orbit coupling", "program": "dft", "known_error": "In our tests on 11 semiconductors with no atom heavier than tellurium, r²SCAN's split-off energies were typically 5% under the measured ones (in Carrier and Wei, arXiv:cond-mat/0403409), while its gaps are usually too narrow, and its spin splittings have had only one test against measurement (Sakano et al., arXiv:1205.3005)."}, "notes": ["The bands, and so the gap, were made self-consistent with spin–orbit coupling, with no atom moved.", "The crystal has an inversion, which with time reversal keeps every level twofold, so no band's spins are split.", "Coordinates of k are in the reciprocal axes of the conventional cell.", "The remaining notes are on the crystal's structure and ground state.", "The gap in r²SCAN is typically 20 to 30% too narrow, by our tests."], "caution": "The crystal's structure or ground state is in some doubt; see the notes after the results.", "structure": {"cell": {"a": 10.313, "b": 5.938, "c": 11.871, "beta": 114.82}, "sites": [["Rb", "4i", 0.1316, 0, 0.4281], ["Rb", "4i", 0.3277, 0, 0.8301], ["H", "4i", -0.0526, 0, 0.0878], ["H", "4i", 0.1136, 0, 0.1342], ["S", "4i", 0.3193, 0, 0.1246], ["S", "4i", 0.4113, 0, 0.3149], ["O", "4i", 0.0358, 0, 0.1617], ["O", "4i", 0.4324, 0, 0.6432], ["O", "8j", 0.1369, 0.2953, 0.6432]], "relaxed_in": "r²SCAN", "starting_structure": "a calculated one from the Materials Project"}, "values": {"r²SCAN_gap_without_the_coupling_eV": 4.01, "r²SCAN_gap_with_the_coupling_eV": 4.01, "valence_top_at": "zone-boundary point k = (1, 0, 0)", "conduction_bottom_at": "Γ", "valence_spin_splitting_meV": 0, "valence_spin_splitting_coefficient_α_eV_Å": 0, "conduction_spin_splitting_meV": 0, "conduction_spin_splitting_coefficient_α_eV_Å": 0}, "ground_state": {"method": "r²SCAN", "program": "dft", "energy_above_hull_meV_per_atom": 44, "magnetic_order": "none"}, "notes_on_the_results": {"notes": ["Without the coupling, neither edge is a threefold level that lies clear of the other bands, so no split-off energy is given.", "The remaining notes are on the crystal's structure and ground state.", "The crystal's relaxation moved far from the starting structure."]}, "run_times": {"this_property": ["r²SCAN+SOC single point with band energies (20 atoms, 32 k-points, with a search for the band edges over many further k-points): 14 s on 16 vCPUs (AMD EPYC)."]}}